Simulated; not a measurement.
{"formula": "LiNb6Cl19", "space_group": "Pmma", "property": "spin–orbit splittings at the band edges", "method": {"name": "r²SCAN with spin–orbit coupling", "program": "dft", "known_error": "In our tests on 11 semiconductors with no atom heavier than tellurium, r²SCAN's split-off energies were typically 5% under the measured ones (in Carrier and Wei, arXiv:cond-mat/0403409), while its gaps are usually too narrow, and its spin splittings have had only one test against measurement (Sakano et al., arXiv:1205.3005)."}, "notes": ["The bands, and so the gap, were made self-consistent with spin–orbit coupling, with no atom moved.", "The crystal has an inversion, which with time reversal keeps every level twofold, so no band's spins are split.", "Coordinates of k are in the reciprocal axes of the conventional cell."], "caution": "The crystal's structure or ground state is in some doubt; see the notes after the results.", "structure": {"cell": {"a": 28.051, "b": 6.772, "c": 6.411}, "sites": [["Li", "2a", 0, 0, 0], ["Nb", "4j", 0.1893, 0.5, 0.2832], ["Nb", "8l", 0.1057, 0.2879, 0.1561], ["Cl", "2f", 0.25, 0.5, 0.5806], ["Cl", "4i", 0.0557, 0, 0.3099], ["Cl", "4i", 0.1534, 0, 0.0119], ["Cl", "4j", 0.0505, 0.5, 0.3373], ["Cl", "4j", 0.1547, 0.5, 0.9345], ["Cl", "4k", 0.25, 0.2619, 0.1356], ["Cl", "8l", 0.0552, 0.2539, 0.8573], ["Cl", "8l", 0.1507, 0.2456, 0.4795]], "relaxed_in": "r²SCAN+rVV10", "starting_structure": "a measured one from the Crystallography Open Database"}, "values": {"r²SCAN_gap_without_the_coupling_eV": 0.95, "r²SCAN_gap_with_the_coupling_eV": 0.96, "valence_top_at": "zone-boundary point k = (0, 0.5, 0)", "conduction_bottom_at": "zone-boundary point k = (0, 0.5, 0)", "valence_spin_splitting_meV": 0, "valence_spin_splitting_coefficient_α_eV_Å": 0, "conduction_spin_splitting_meV": 0, "conduction_spin_splitting_coefficient_α_eV_Å": 0}, "ground_state": {"method": "r²SCAN+rVV10", "program": "dft", "energy_above_hull_meV_per_atom": 0, "magnetic_order": "none"}, "notes_on_the_results": {"notes": ["Without the coupling, neither edge is a threefold level that lies clear of the other bands, so no split-off energy is given.", "The remaining notes are on the crystal's structure and ground state.", "At its size, the gap in r²SCAN+rVV10 is typically 20 to 40% too narrow, by our tests, and can be under half the real one."]}, "run_times": {"this_property": ["r²SCAN single point, 2 runs (52 atoms): 12 s (12 k-points) and 36 s (32 k-points) on 16 vCPUs (AMD EPYC).", "r²SCAN single point with band energies, 3 runs (52 atoms, 24 k-points): from 37 s (bands at 21 k-points) to 43 s (bands at 62 k-points) on 16 vCPUs (AMD EPYC), summing to 2.0 min.", "r²SCAN+SOC single point with band energies (52 atoms, 18 k-points, with a search for the band edges over many further k-points): 48 s on 16 vCPUs (AMD EPYC).", "Together these used 57 vCPU-minutes."]}}